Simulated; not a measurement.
{"formula": "FeMoO4", "space_group": "C2", "property": "magnetic ground state among collinear orders", "method": {"name": "r²SCAN+U (U = 2.5 eV on Fe and 2.7 eV on Mo)", "program": "dft", "known_error": "On oxides and halides with a U in our tests, it told rightly whether a magnet has a net moment or is an antiferromagnet in 158 of 184, missed measured ordered moments by 0.3 μB on average, and gave an order to 10 of 11 that really have none. Its competing phases and elements may have used any of our builds. Put on one zero, their energies agreed within 0.13 meV per atom in nine of ten, but about one magnetic run in fifty ended in another state."}, "notes": ["The moments are spins alone, and a site's is that within a sphere whose radius is about 0.4 of its atom's shortest bond.", "In our tests on oxides, the gap in r²SCAN with a U missed measured ones by 0.5 eV on average, and was about as often too wide as too narrow."], "caution": "Some of these results are doubtful; see the notes after them.", "structure": {"cell": {"a": 12.625, "b": 3.883, "c": 6.724, "beta": 107.64}, "sites": [["Fe", "4c", 0.199, 0, 0.308], ["Mo", "4c", 0.1024, 0.042, 0.7213], ["O", "4c", 0.0482, 0.987, 0.3642], ["O", "4c", 0.1132, 0.497, 0.6931], ["O", "4c", 0.1396, -0.0062, 0.9893], ["O", "4c", 0.2437, 0.9894, 0.6556]], "relaxed_in": "r²SCAN+U (U = 2.5 eV on Fe and 2.7 eV on Mo)", "starting_structure": "a calculated one from the Open Quantum Materials Database"}, "values": {"magnetic_order": "antiferromagnetic", "kind_of_order_is_decided_in_this_method": true, "net_moment_μB_per_formula_unit": 0.0, "site_moments_μB": {"Fe": [3.41, -3.41]}, "list_of_orders": [{"order": "the ground state's order (spins opposed in half of the Fe–Fe pairs at 3.18 Å, all at 3.88 Å, half at 5.09 Å and none at 5.45 Å)", "energy_meV_per_magnetic_atom": -11.2}, {"order": "spins opposed in half of the Fe–Fe pairs at 3.18 Å, all at 3.88 Å, half at 5.09 Å and all at 5.45 Å", "energy_meV_per_magnetic_atom": -10.0}, {"order": "parallel spins", "energy_meV_per_magnetic_atom": 0}, {"order": "spins opposed in none of the Fe–Fe pairs at 3.18 Å, none at 3.88 Å, none at 5.09 Å and all at 5.45 Å", "energy_meV_per_magnetic_atom": 0.1}, {"order": "spins opposed in all of the Fe–Fe pairs at 3.18 Å, none at 3.88 Å, none at 5.09 Å and none at 5.45 Å", "energy_meV_per_magnetic_atom": 4.6}]}, "ground_state": {"method": "r²SCAN+U", "program": "dft", "energy_above_hull_meV_per_atom": 43}, "notes_on_the_results": {"notes": ["By their coarse meshes of k-points, the list's energies can be several meV off.", "Another structure of this formula, one built by analogy with a form of MnMoO₄, in space group P2/c, lies 35 meV per atom below the crystal.", "Another structure of this formula, one from the Materials Project in space group P-1, lies 24 meV per atom below the crystal.", "Spins are opposed in half of the Fe–Fe pairs at 3.18 Å and in all at 3.88 Å. The pairs that O bridges at over 140° are Fe–O–Fe at 3.88 Å (141°), all opposed.", "This is the lowest state found from 11 collinear starts. The list's distances and energies, per Fe, are from rougher runs with fewer k-points, on the structure relaxed from parallel spins. With the two compared states relaxed and with the full k-points, this state lies 12.0 meV per Fe below parallel spins. The list leaves out further states, from +0.4 up.", "The electrons with a U may settle in several states, and this is the lowest that a search found in this cell."]}}